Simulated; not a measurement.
{"formula": "ScAlO3", "space_group": "P2_1/m", "property": "lattice thermal conductivity", "of": {"temperature_K": 600}, "method": {"name": "the phonons' Boltzmann equation with three-phonon, four-phonon and isotope scattering, and wave-like tunnelling between branches, on forces from r²SCAN", "program": "The DFT code, phono3py 4.13 and FourPhonon 1.3, with our own scripts for the force constants", "known_error": "In our test of r²SCAN near 300 K on 44 crystals that are bonded in three dimensions, it lay typically 13% above single crystals' measured values and 50% above polycrystals', and one in ten was off by a factor of 2."}, "notes": ["The crystal is taken as perfectly ordered, and any mixing of its elements on one kind of site, as in a solid solution, would usually lower the conductivity, and greatly if their masses differ widely.", "The conductivity is a mean over directions, for the perfect lattice as it is at 0 K, whether or not that survives to this temperature.", "The force constants were fitted to the forces in 142 randomly displaced supercells, with Born charges found by perturbation theory with r²SCAN.", "The strongest bonds set the cubic forces' share, which says little of a loosely held atom.", "The carriers' medians are weighted by the heat that each mode carries, and that of the free path needn't be the product of the other two. These medians follow whichever modes still carry the heat, so more scattering can raise them.", "Branches are counted from the lowest at each wavevector.", "The phonons' mesh has 945 wavevectors, and a listed mode's share of the heat is that of all its equivalent wavevectors together. The modes nearest Γ also stand for the longer waves that the mesh misses, so their shares, and those of the lowest frequencies, depend on the mesh.", "Tunnelling between branches is in the conductivity, and is left out of the shares of the heat and of the medians.", "The grains' walls are taken to scatter every phonon. The values by axis within one grain have the bulk crystal's tunnelling.", "An element's sites are numbered in the order in which the structure lists them.", "Wavevectors q are in the reciprocal axes of the conventional cell.", "The remaining notes are on the crystal's structure and ground state.", "The gap in r²SCAN is typically 20 to 30% too narrow, by our tests."], "values": {"conductivity_W_per_m_K": 13, "conductivity_by_axis_W_per_m_K": {"a": 11, "b": 16, "c": 12}, "principal_conductivities_W_per_m_K": [10, 12, 16], "isotopically_pure_conductivity_W_per_m_K": 13, "conductivity_in_100_nm_grains_W_per_m_K": 8.7, "conductivity_by_axis_within_one_100_nm_grain_W_per_m_K": {"a": 7.5, "b": 12, "c": 7.2}, "frequency_below_which_heat_is_carried_in_100_nm_grains_cm-1": {"50%": 141, "90%": 406}, "percent_of_heat_by_the_lowest_three_branches_in_100_nm_grains": 63, "lattice_thermal_diffusivity_mm2_per_s": 4.1, "isochoric_heat_capacity_MJ_per_m3_K": 3.15, "heat_carriers": {"median_free_path_nm": 33, "median_speed_km_per_s": 4.7, "median_lifetime_ps": 6.6, "percent_of_heat_capacity_that_carries_half_the_heat": 0.96}, "frequency_below_which_heat_is_carried_cm-1": {"50%": 103, "90%": 285}, "percent_of_heat_by_frequency_cm-1": {"0 to 50": 19, "50 to 100": 30, "100 to 150": 20, "150 to 200": 11, "200 to 250": 7, "250 to 300": 4, "300 to 350": 2, "350 to 400": 1, "400 to 450": 1, "450 to 500": 1, "over 500": 4}, "percent_of_heat_by_branch": {"1": 28, "2": 30, "3": 17, "4": 6, "5": 4, "6": 2, "7 to 30": 13}, "modes_that_carry_the_most_heat": [{"branch": 2, "at": "q = (0, 1/15, 0)", "equivalent_wavevectors": 2, "frequency_cm-1": 42, "speed_km_per_s": 6.1, "lifetime_ps": 82, "percent_of_heat": 3.4}, {"branch": 2, "at": "q = (0, 0, 1/7)", "equivalent_wavevectors": 2, "frequency_cm-1": 39, "speed_km_per_s": 5.9, "lifetime_ps": 93, "percent_of_heat": 3.3}, {"branch": 1, "at": "q = (1/9, 0, 0)", "equivalent_wavevectors": 2, "frequency_cm-1": 38, "speed_km_per_s": 5.3, "lifetime_ps": 80, "percent_of_heat": 2.6}, {"branch": 2, "at": "q = (1/9, 1/15, −1/7)", "equivalent_wavevectors": 4, "frequency_cm-1": 55, "speed_km_per_s": 5.1, "lifetime_ps": 37, "percent_of_heat": 1.8}, {"branch": 1, "at": "q = (1/9, 1/15, −1/7)", "equivalent_wavevectors": 4, "frequency_cm-1": 52, "speed_km_per_s": 5.3, "lifetime_ps": 31, "percent_of_heat": 1.7}, {"branch": 1, "at": "q = (0, 1/15, 1/7)", "equivalent_wavevectors": 4, "frequency_cm-1": 41, "speed_km_per_s": 4.7, "lifetime_ps": 40, "percent_of_heat": 1.6}, {"branch": 3, "at": "q = (0, 1/15, 0)", "equivalent_wavevectors": 2, "frequency_cm-1": 62, "speed_km_per_s": 8.9, "lifetime_ps": 18, "percent_of_heat": 1.6}, {"branch": 1, "at": "q = (0, 0, 1/7)", "equivalent_wavevectors": 2, "frequency_cm-1": 31, "speed_km_per_s": 5.0, "lifetime_ps": 59, "percent_of_heat": 1.6}], "heat_capacity_weighted_anharmonic_linewidth_percent_of_frequency": 2.5, "cubic_forces_at_classical_thermal_displacements_percent_of_harmonic": 18, "four_phonon_percent_of_heat_carrying_phonons_scattering": 6, "tunnelling_percent_of_conductivity": 6}, "structure": {"cell": {"a": 5.157, "b": 3.236, "c": 7.434, "beta": 107.38}, "sites": [["Sc", "2e", 0.0477, 0.25, 0.3257], ["Al", "2e", 0.475, 0.25, 0.8347], ["O", "2e", 0.1943, 0.25, 0.6122], ["O", "2e", 0.6507, 0.25, 0.1063], ["O", "2e", 0.7651, 0.25, 0.7575]], "relaxed_in": "r²SCAN", "starting_structure": "a calculated one from the Alexandria database"}, "ground_state": {"method": "r²SCAN", "program": "dft", "energy_above_hull_meV_per_atom": 31, "magnetic_order": "none"}, "notes_on_the_results": {"notes": ["The direction of the lowest principal value lies 23° from the normal to b and c.", "The conductivity would be 7% higher without four-phonon scattering, and 1% lower in the relaxation-time approximation.", "Our own correction for the longest sound waves, which phono3py's mesh samples poorly, gives 12% of the conductivity.", "Tunnelling isn't calculated again for the mean values without four-phonon scattering, with one isotope of each element and in grains, but is held at 0.74 W/(m K).", "By the fitted force constants, the lowest optical mode at Γ is 124 cm⁻¹, with 51% of its kinetic energy on O (29% on O3 and 11% on O1), 34% on Sc and 15% on Al; and the lowest mode of the waves that double the cell, at q = (1/2, 0, 1/2), is 95 cm⁻¹, with 47% of its kinetic energy on Sc, 31% on O (15% on O2 and 14% on O1) and 22% on Al.", "A separate calculation of its harmonic spectrum, by frozen waves, found no imaginary mode at its own wavevectors.", "The remaining notes are on the crystal's structure and ground state.", "Another structure of this formula, a measured one (COD 1544886) in space group Pnma, lies 17 meV per atom below the crystal."]}, "run_times": {"this_property": ["Drawing of randomly displaced supercells: 2 s on 4 vCPUs (AMD EPYC).", "r²SCAN single point, 142 runs: from 8 s (30 atoms, 2×2×2 k-mesh) to 32 s (50 atoms, 2×2×2 k-mesh) on 4 vCPUs (AMD EPYC), summing to 43 min.", "r²SCAN single point, 4 runs (50 atoms): from 8 s (12 k-points) to 16 s (18 k-points) on 16 vCPUs (AMD EPYC), summing to 45 s.", "r²SCAN DFPT permittivity and Born charges with their ground state (10 atoms, 80 k-points, further k-points of its own for the field's response): 7 s on 16 vCPUs (AMD EPYC).", "phono3py and FourPhonon, phonon Boltzmann transport with three-phonon scattering and randomly sampled four-phonon processes, after a fit of force constants to given forces (10 atoms, 945 three-phonon q-points): 6.8 min on 16 vCPUs (AMD EPYC).", "Together these used 4.9 vCPU-hours."]}}